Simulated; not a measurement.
{"series": "cyclo[SiSiSi]*, on the clean faces of conductors", "what_changes": "the face", "about": "These values are gathered from the members' own records, and the series may have further members that aren't given here. A pair of members is compared in the methods that have both. The methods disagree on it if two put it in opposite orders, each by more than any stated margin, and it's otherwise too close to tell if one is within that margin. Signs are counted likewise. A percentage is null where the mean size is within the margin. Agreement between methods doesn't show that they're right.", "quantities": [{"quantity": "the energy of 3 SiH4(g) → cyclo[SiSiSi]* + 6 H2(g), in eV", "methods_and_checks": ["Plane-wave PAW DFT. rev-vdW-DF2 made the structures and vibrations, from starts that learned potentials proposed, and r²SCAN+rVV10, optB88-vdW and RPBE are single points on those structures. optB88-vdW is close kin to rev-vdW-DF2, so their agreement shows little, and RPBE has no dispersion, so it binds large fragments too weakly. A star marks what is adsorbed. Each fragment is alone in its cell on a clean face, where a film that grows is crowded and rough. Energies are electronic, with no zero-point energy unless they say so. Against 9 binding energies of H, O and small molecules on Ru, Rh and Ir, derived from measurements, the mean absolute error was 0.33 eV (29% of the mean size) in rev-vdW-DF2, 0.49 (43%) in r²SCAN+rVV10, 0.33 (29%) in optB88-vdW and 0.29 (25%) in RPBE. In rev-vdW-DF2, all of them were too strong. RPBE's error is mostly that of NH₃ and two alkanes, which it binds too weakly or not at all. In rev-vdW-DF2, 7 differences between them of over 0.2 eV (0.61 on average) were 25% off, and 100% had the right sign. So rev-vdW-DF2 missed our pass mark (0.2 eV and 25%, with differences under 50% off and 85% right in sign). Trends between faces are barely tested. No measured case had a halogen, a precursor or a large ligand, or was on Mo or a compound. No measured case had B, Si, P, a bare cluster or a C–C scission, and the error in an energy of formation grows with each atom."], "members": [{"member": "Ir(111)", "note": "It has Si and Si 2.90 Å apart, well beyond a single bond, so they're neighbours with at most a weak bond, and parting them may be no more than a hop.", "rev-vdW-DF2": -4.45, "r²SCAN+rVV10": -4.65, "optB88-vdW": -4.02, "RPBE": -3.36}, {"member": "Mo(321)", "note": "It has Si and Si 2.73 Å apart, well beyond a single bond, so they're neighbours with at most a weak bond, and parting them may be no more than a hop.", "rev-vdW-DF2": -3.62, "r²SCAN+rVV10": -3.77, "optB88-vdW": -3.14, "RPBE": -2.86}, {"member": "Rh(111)", "note": "It has Si and Si 2.82 Å apart, well beyond a single bond, so they're neighbours with at most a weak bond, and parting them may be no more than a hop.", "rev-vdW-DF2": -4.31, "r²SCAN+rVV10": -4.43, "optB88-vdW": -3.91, "RPBE": -3.19}, {"member": "Rh(211)", "note": "It has Si and Si 2.72 Å apart, well beyond a single bond, so they're neighbours with at most a weak bond, and parting them may be no more than a hop. In DFT 2 of its 3 starts didn't stay whole, and the lowest of those became Si2* + Si*, so this minimum may be a high and short-lived one, whose energy is no guide to how strongly the face binds it.", "rev-vdW-DF2": -3.34, "r²SCAN+rVV10": -3.32, "optB88-vdW": -3.0, "RPBE": -2.34}, {"member": "Ru(0001)", "note": "It has Si and Si 2.67 Å apart, well beyond a single bond, so they're neighbours with at most a weak bond, and parting them may be no more than a hop.", "rev-vdW-DF2": -3.75, "r²SCAN+rVV10": -3.84, "optB88-vdW": -3.3, "RPBE": -2.75}, {"member": "Ru(10-15)", "note": "It has Si and Si 2.83 Å apart, well beyond a single bond, so they're neighbours with at most a weak bond, and parting them may be no more than a hop.", "rev-vdW-DF2": -5.57, "r²SCAN+rVV10": -5.79, "optB88-vdW": -5.01, "RPBE": -4.59}], "agreement": {"margin": 0.05, "all methods but RPBE": {"on_each_member's_sign": {"agree": 6, "disagree": 0}, "on_each_pair's_order": {"agree": 15, "disagree": 0}}, "all methods": {"on_each_member's_sign": {"agree": 6, "disagree": 0}, "on_each_pair's_order": {"agree": 14, "disagree": 1}}, "r²SCAN+rVV10 against rev-vdW-DF2": {"on_each_member's_sign": {"agree": 6, "disagree": 0}, "on_each_pair's_order": {"agree": 15, "disagree": 0}, "mean_difference": -0.127, "mean_absolute_difference_as_percent_of_the_mean_size": 3.2, "mean_absolute_difference_in_changes_between_members_as_percent_of_their_mean_size": 11.0}, "optB88-vdW against rev-vdW-DF2": {"on_each_member's_sign": {"agree": 6, "disagree": 0}, "on_each_pair's_order": {"agree": 15, "disagree": 0}, "mean_difference": 0.443, "mean_absolute_difference_as_percent_of_the_mean_size": 10.6, "mean_absolute_difference_in_changes_between_members_as_percent_of_their_mean_size": 9.6}, "RPBE against rev-vdW-DF2": {"on_each_member's_sign": {"agree": 6, "disagree": 0}, "on_each_pair's_order": {"agree": 14, "disagree": 1}, "mean_difference": 0.992, "mean_absolute_difference_as_percent_of_the_mean_size": 23.8, "mean_absolute_difference_in_changes_between_members_as_percent_of_their_mean_size": 15.0}}}]}